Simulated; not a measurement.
{"formula": "ZnGe(PO4)2", "space_group": "C2/m", "property": "Seebeck coefficient against doping and temperature", "of": {"carriers": "electrons"}, "method": {"name": "Boltzmann equation at a constant relaxation time, on HSE06's bands with spin–orbit coupling, as our own script fitted them to its levels and r²SCAN's", "program": "The DFT code and BoltzTraP2 26.3.1", "known_error": "In our only tests with gaps over 1 eV in r²SCAN, on three oxides and TiCoSb, whose gaps reach 2.2 eV, it fell short of all 14 measured coefficients, typically by a third."}, "notes": ["BoltzTraP2 interpolated the bands from 226 k-points that symmetry leaves distinct, and misses further points near the edges by about 1 meV.", "Each mass is that of one parabolic band with as many electrons and the same conductivity or Seebeck coefficient.", "The values without an axis are for grains of all orientations side by side. In so low a symmetry the axes are the conductivity's principal ones, which are found anew at each doping and temperature.", "While one sign of carrier conducts, the coefficient depends on how the relaxation time changes with energy, and not on its length. The second set of values has scattering in proportion to the density of states, which in doped crystals missed measurements by more, nearly always falling short, and sometimes had the wrong sign.", "The highest power factor is sought among the dopings of 10¹⁷ to 10²¹ per cm³ that give the coefficient the carriers' own sign, and leave the Fermi level within 0.5 eV of the gap.", "Doping only moves the Fermi level in the static crystal's bands, which is crude at 10²¹ per cm³. Phonon drag and polarons are left out, and whether the crystal can be so doped or so heated isn't calculated.", "The remaining notes are on the crystal's structure and ground state.", "The gap in r²SCAN is typically 20 to 30% too narrow, by our tests."], "caution": "Some of these results are doubtful; see the notes after them.", "values": {"net_doping_per_cm3": [1e+18, 1e+19, 1e+20, 1e+21], "seebeck_coefficient_microvolt_per_K": {"300 K": [-388, -199, -62, null], "600 K": [-478, -284, -114, null], "900 K": [-533, -336, -155, null]}, "seebeck_coefficient_with_scattering_by_density_of_states_microvolt_per_K": {"300 K": [-339, -156, -39, null], "600 K": [-429, -236, -78, null], "900 K": [-481, -285, -110, null]}, "seebeck_coefficient_by_axis_microvolt_per_K": {"best conducting": {"300 K": [-389, -199, -62, null], "600 K": [-480, -285, -115, null], "900 K": [-535, -338, -158, null]}, "second": {"300 K": [-388, -198, -61, null], "600 K": [-478, -283, -114, null], "900 K": [-532, -336, -154, null]}, "third": {"300 K": [-387, -198, -61, null], "600 K": [-478, -282, -112, null], "900 K": [-531, -334, -153, null]}}, "conductivity_over_relaxation_time_1e18_per_ohm_m_s": {"300 K": [0.063, 0.63, 5.9, null], "600 K": [0.061, 0.61, 5.8, null], "900 K": [0.059, 0.59, 5.7, null]}, "conductivity_over_relaxation_time_by_axis_1e18_per_ohm_m_s": {"best conducting": {"300 K": [0.07, 0.7, 6.7, null], "600 K": [0.069, 0.68, 6.6, null], "900 K": [0.067, 0.67, 6.5, null]}, "second": {"300 K": [0.063, 0.63, 5.9, null], "600 K": [0.061, 0.61, 5.8, null], "900 K": [0.059, 0.59, 5.7, null]}, "third": {"300 K": [0.056, 0.55, 5.2, null], "600 K": [0.054, 0.53, 5.1, null], "900 K": [0.052, 0.51, 4.9, null]}}, "fermi_level_above_the_conduction_band_bottom_eV": {"300 K": [-0.05, 0.02, 0.17, null], "600 K": [-0.16, -0.03, 0.16, null], "900 K": [-0.29, -0.1, 0.13, null]}, "conductivity_mass_in_electron_masses": {"300 K": [0.45, 0.45, 0.47, null], "600 K": [0.46, 0.46, 0.48, null], "900 K": [0.48, 0.48, 0.49, null]}, "seebeck_mass_in_electron_masses": {"300 K": [0.44, 0.44, 0.45, null], "600 K": [0.45, 0.45, 0.45, null], "900 K": [0.45, 0.45, 0.46, null]}, "highest_power_factor_over_relaxation_time_1e10_W_per_m_K2_s": {"300 K": 2.8, "600 K": 7.7, "900 K": 14}, "doping_at_that_power_factor_per_cm3": {"300 K": 3e+19, "600 K": 7e+19, "900 K": 1e+20}, "seebeck_coefficient_at_that_power_factor_microvolt_per_K": {"300 K": -130, "600 K": -133, "900 K": -133}, "gap_of_these_bands_eV": 5.14}, "structure": {"cell": {"a": 7.712, "b": 5.146, "c": 6.493, "beta": 93.41}, "sites": [["Zn", "2a", 0, 0, 0], ["Ge", "2c", 0, 0, 0.5], ["P", "4i", 0.3428, 0, 0.2716], ["O", "4i", 0.2322, 0, 0.4594], ["O", "4i", 0.2429, 0, 0.0668], ["O", "8j", 0.0374, 0.2541, 0.7135]], "relaxed_in": "r²SCAN", "starting_structure": "a calculated one, made by putting other elements into a structure from the Materials Project or the Crystallography Open Database and relaxing it with the learned potential PET-OMat"}, "ground_state": {"method": "r²SCAN", "program": "dft", "energy_above_hull_meV_per_atom": 23, "magnetic_order": "none"}, "notes_on_the_results": {"notes": ["The bands are r²SCAN's, corrected by a fit to HSE06's own levels at 54 k-points. Near the edges the fit misses a point that is left out of it by about 2 meV, on average.", "The bands have a gap of 5.14 eV, against a gap of 3.88 eV in r²SCAN with spin–orbit coupling.", "Within 0.3 eV of their bottom, the conduction bands have minima at Γ (one valley).", "A null Seebeck coefficient at one doping is where the Fermi level would lie over 0.5 eV beyond the gap, which wasn't calculated."]}, "run_times": {"this_property": ["r²SCAN+SOC single point with band energies, 5 runs (12 atoms, 75 k-points): from 8 s (bands at 13 k-points) to 22 s (bands at 130 k-points) on 16 vCPUs (Intel Xeon), summing to 75 s.", "Gaussian-process model of a hybrid's correction to the bands, 3 runs: 1 to 2 s each on 4 vCPUs (Intel Xeon), summing to 5 s.", "HSE06+SOC single point with band energies, 2 runs (12 atoms, 36 k-points, light settings): 59 s (bands at 18 k-points) and 67 s (bands at 23 k-points) on 16 vCPUs (Intel Xeon).", "BoltzTraP2, band interpolation and Boltzmann transport (12 atoms, 6 bands, 226 irreducible k-points): 6 s on 4 vCPUs (Intel Xeon).", "BoltzTraP2, band interpolation and search for valleys (12 atoms, 6 bands, 226 irreducible k-points): 6 s on 4 vCPUs (Intel Xeon).", "Together these used 55 vCPU-minutes."]}}